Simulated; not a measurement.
{"formula": "YNiCu", "space_group": "P-6m2", "property": "Bader charges", "method": {"name": "r²SCAN, with Bader's analysis of the density", "program": "our DFT code", "known_error": "In our tests on over 100 crystals, our DFT code's and VASP's mean charges of an element differed by 0.01 e in the median, and by about 0.3 e at most, in perchlorates, where our DFT code's match a calculation with all the electrons."}, "notes": ["A Bader charge is not an oxidation state: in a salt it's usually smaller, and in an alloy it also counts how the atoms share the space.", "Our own script averages the atoms' charges, and gives any maximum of the density on a bond between two like atoms of a non-metal or metalloid to those atoms.", "Electrons between the atoms, as in an electride, count as an atom's unless the density has a maximum there."], "structure": {"cell": {"a": 4.078, "c": 3.661}, "sites": [["Y", "1a", 0, 0, 0], ["Ni", "1d", "1/3", "2/3", 0.5], ["Cu", "1f", "2/3", "1/3", 0.5]], "relaxed_in": "r²SCAN", "starting_structure": "a calculated one from the Alexandria database"}, "values": {"mean_charges_e": {"Y": 1.7, "Ni": -0.93, "Cu": -0.77}, "mean_basin_volumes_Å3": {"Y": 15.4, "Ni": 19.0, "Cu": 18.3}}, "ground_state": {"method": "r²SCAN", "program": "our DFT code", "energy_above_hull_meV_per_atom": 38, "magnetic_order": "none"}, "notes_on_the_results": {"notes": ["The remaining notes are on the crystal's structure and ground state.", "Another structure of this formula, one from Alexandria in space group Pmma, lies 14 meV per atom below the crystal."]}, "run_times": {"this_property": ["Our DFT code, r²SCAN single point with Bader charges (3 atoms, 4,608 k-points): 36 s on 4 vCPUs (Intel Xeon)."]}}